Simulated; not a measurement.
{"formula": "C8H12Br2O4", "space_group": "P2_1/c", "property": "point defect", "of": {"defect": "O vacancy", "site": ["O", "4e", 0.1243, 0.0745, 0.1089]}, "method": {"name": "HSE06 supercell at one k-point, with the atoms held where r²SCAN+rVV10 left them after a search in PBEsol, and corrected for its size", "program": "VASP 6.6.1, with our DFT code for the band gap and the permittivities, and pydefect 0.10.1 for the correction", "known_error": "Seven anion vacancies' levels were 0.5 eV from measured ones on average."}, "notes": ["Charges from +2 to −2 were calculated, in a supercell of 104 atoms whose images lie 8.7 Å apart. There, at one mean-value k-point, away from Γ, VASP relaxed 15 defect structures with PBEsol, and then, with r²SCAN+rVV10, the best at each charge that the defect held. A relaxation stops, often at its first step in the second functional, once it is predicted to gain under 4 meV more in the first or 8 meV in the second, and that gain is counted. One that runs out of steps may have up to 50 meV left. The size correction (after Kumagai and Oba) uses a static permittivity of 2.8 to 3.4 by axis. Of two sites it is on the one that is lowest at a charge of 0, by 2.77 eV in PBEsol. Its other charges were started only there, and on another site its levels may differ.", "The remaining notes are on the crystal's structure and ground state.", "In a crystal of molecules, the gap in r²SCAN+rVV10 was typically 35 to 45% narrower than by G₀W₀ in our tests."], "caution": "Some of these results are doubtful; see the notes after them.", "values": {"stable_charges": null, "transition_levels": null}, "structure": {"cell": {"a": 4.365, "b": 11.834, "c": 10.459, "beta": 90.84}, "sites": [["C", "4e", 0.0575, 0.0017, 0.3161], ["C", "4e", 0.0706, 0.0411, 0.4532], ["C", "4e", 0.2302, 0.0796, 0.2286], ["C", "4e", 0.2939, 0.1398, 0.0171], ["H", "4e", 0.0561, 0.6211, 0.0456], ["H", "4e", 0.1754, 0.0119, 0.7186], ["H", "4e", 0.1817, 0.124, 0.9256], ["H", "4e", 0.3072, 0.0609, 0.4805], ["H", "4e", 0.2836, 0.2291, 0.0417], ["H", "4e", 0.5322, 0.1122, 0.0167], ["O", "4e", 0.1243, 0.0745, 0.1089], ["O", "4e", 0.4451, 0.1373, 0.2637], ["Br", "4e", 0.2585, 0.6476, 0.7928]], "relaxed_in": "r²SCAN+rVV10", "starting_structure": "a measured one from the Crystallography Open Database"}, "ground_state": {"method": "r²SCAN+rVV10", "program": "our DFT code", "energy_above_hull_meV_per_atom": 206, "magnetic_order": "none"}, "notes_on_the_results": {"notes": ["VASP then ran HSE06 on four of the defect's structures and on the perfect cell, with the atoms held. Those are the states that were stable in r²SCAN or might become so, and the hybrid hasn't tested any other charge. The valence-band top is the perfect cell's highest level, moved by r²SCAN's step from its k-point to the true top, and the gap of 5.7 eV is HSE06's by our DFT code.", "Its levels in HSE06 aren't settled, since not every run finished soundly.", "Counting from the valence-band top, the study from r²SCAN+rVV10's energies, in the same gap, has (0/−1) at 4.62 eV.", "These further numbers aren't settled. By HSE06's own states, at 0, −1 and −2, (0/−1) lies 0.76 eV below the conduction-band bottom.", "The remaining notes are on the crystal's structure and ground state.", "Its volume ends 7% smaller than in the measured structure from which it began. The calculation leaves out thermal and zero-point expansion."]}, "run_times": {"this_property": ["Our DFT code, r²SCAN single point, 2 runs (52 atoms): 7 s (20 k-points) and 10 s (84 k-points) on 16 vCPUs (AMD EPYC).", "Our DFT code, r²SCAN single point with band energies, 4 runs (52 atoms): from 6 s (20 k-points, bands at 10 k-points) to 22 s (20 k-points, bands at 58 k-points) on 16 vCPUs (AMD EPYC), summing to 52 s.", "Our DFT code, HSE06 single point with band energies (52 atoms, 12 k-points, bands at 2 k-points): 2.1 min on 16 vCPUs (AMD EPYC).", "Our DFT code, r²SCAN DFPT Γ-point phonons, permittivity and Born charges with their ground state (52 atoms, 20 k-points): 21 min on 16 vCPUs (Intel Xeon).", "pydefect, finite-size charge corrections, 18 runs: 2 to 4 s each on 4 vCPUs, summing to 47 s.", "Its runs, timed or not, include those on the perfect crystal, and the semilocal search for the defect's structures."]}}